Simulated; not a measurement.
{"formula": "KTiBr3", "space_group": "P1", "property": "Bader charges", "method": {"name": "r²SCAN+U+rVV10 (U = 1.4 eV on Ti), with Bader's analysis of the density", "program": "our DFT code", "known_error": "In our tests on over 100 crystals, our DFT code's and VASP's mean charges of an element differed by 0.01 e in the median, and by about 0.3 e at most, in perchlorates, where our DFT code's match a calculation with all the electrons."}, "notes": ["A Bader charge is not an oxidation state: in a salt it's usually smaller, and in an alloy it also counts how the atoms share the space.", "Our own script averages the atoms' charges, and gives any maximum of the density on a bond between two like atoms of a non-metal or metalloid to those atoms.", "The remaining notes are on the crystal's structure and ground state.", "In our tests on five chlorides and bromides, the gap in r²SCAN with a U was up to 1.5 eV too narrow.", "r²SCAN+U+rVV10 can choose the wrong magnetic order, or give one to a crystal that really has none.", "With a U, an order of the d orbitals can distort a crystal far more than it really does."], "caution": "The crystal's structure or ground state is in some doubt; see the notes after the results.", "structure": {"cell": {"a": 6.526, "b": 12.652, "c": 12.676, "alpha": 60.14, "beta": 89.93, "gamma": 89.94}, "sites": [["K", "1a", 0, 0, 0], ["K", "1a", 0.0006, 0.3114, 0.3479], ["K", "1a", 0.0021, 0.6487, 0.663], ["K", "1a", 0.4991, 0.6407, 0.34], ["K", "1a", 0.5006, 0.3283, 0.9923], ["K", "1a", 0.5034, 0.9918, 0.677], ["Ti", "1a", 0.138, 0.9854, 0.3363], ["Ti", "1a", 0.1387, 0.6534, 0.0031], ["Ti", "1a", 0.336, 0.3197, 0.6704], ["Ti", "1a", 0.6371, 0.653, 0.0041], ["Ti", "1a", 0.6396, 0.9861, 0.3361], ["Ti", "1a", 0.836, 0.3201, 0.6704], ["Br", "1a", 0.0844, 0.4969, 0.5077], ["Br", "1a", 0.0869, 0.1573, 0.6555], ["Br", "1a", 0.0895, 0.3073, 0.8466], ["Br", "1a", 0.3843, 0.4659, 0.1516], ["Br", "1a", 0.3859, 0.7982, 0.4775], ["Br", "1a", 0.3881, 0.6934, 0.8162], ["Br", "1a", 0.389, 0.0338, 0.1484], ["Br", "1a", 0.3889, 0.8008, 0.0442], ["Br", "1a", 0.3897, 0.1266, 0.384], ["Br", "1a", 0.585, 0.333, 0.4938], ["Br", "1a", 0.5862, 0.4831, 0.6842], ["Br", "1a", 0.5895, 0.1427, 0.8325], ["Br", "1a", 0.885, 0.5131, 0.9551], ["Br", "1a", 0.8852, 0.8386, 0.2952], ["Br", "1a", 0.8872, 0.6056, 0.1913], ["Br", "1a", 0.8881, 0.947, 0.5232], ["Br", "1a", 0.8897, 0.8411, 0.8627], ["Br", "1a", 0.8907, 0.1732, 0.188]], "relaxed_in": "r²SCAN+U+rVV10 (U = 1.4 eV on Ti)", "starting_structure": "a calculated one from the Materials Project"}, "values": {"mean_charges_e": {"K": 0.87, "Ti": 1.44, "Br": -0.77}, "mean_basin_volumes_Å3": {"K": 23.0, "Ti": 12.4, "Br": 38.5}}, "ground_state": {"method": "r²SCAN+U+rVV10", "program": "our DFT code", "energy_above_hull_meV_per_atom": 0, "magnetic_order": "ferrimagnetic"}, "notes_on_the_results": {"notes": ["The remaining notes are on the crystal's structure and ground state.", "The crystal's relaxation moved far from the starting structure.", "The crystal's structure is within 0.1 Å of space group P6_3.", "The crystal's relaxation began in space group P6_3 with 30 atoms in the primitive cell, and didn't keep that symmetry.", "Its opposed Ti moments are equal, as in an antiferromagnet, and it counts as ferrimagnetic only because no symmetry relates their sites."]}, "run_times": {"this_property": ["Our DFT code, r²SCAN+U+rVV10 single point with Bader charges (30 atoms, 48 k-points, spin-polarised): 4.3 min on 16 vCPUs (AMD EPYC)."]}}